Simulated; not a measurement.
{"material": "amorphous Ti₀.₈Mg₀.₂O₁.₅₄N₀.₁₇ on 4H-SiC", "family": "amorphous insulators on GaN and silicon carbide", "design": {"channel": "4H-SiC", "host": "Ti", "guest": "Mg", "share": 0.2, "nitrogen": 0.1}, "what": "one periodic stack of amorphous Ti₀.₈Mg₀.₂O₁.₅₄N₀.₁₇ and 4H-SiC(0001), with two interfaces", "formula": "Mg8Ti32C120H24N8O72Si120", "method": "Quenched from the melt with the learned potential PET-MAD, and partly relaxed in r²SCAN with the channel's inner planes held. The barriers use this stack's line-up, HSE06 edges for the channel, and dielectric-dependent PBE0 edges for the vibrating glass. The channel is two mirrored halves, whose backs are capped with hydrogen and face each other across a gap.", "check_against_measurements": {"summary": "Barriers for holes were compared with 18 photoemission values from three groups, mostly of simple oxides on GaN. A change of insulator within one group's values was 0.63 eV off, against 1.03 eV for predicting no change, but among the metal oxides alone it was hardly better than predicting no change. Barriers for electrons failed the same check (1.6 eV off, no better than no change), and oxynitrides, the interface's own dipole and the other properties are unchecked.", "properties": {"barrier for holes": {"bar": "missed, with an error in a change of 0.63 eV, where 0.5 was allowed and predicting no change gives 1.03", "least_change_taken_as_resolved": "0.65 eV"}}, "failed": {"barrier for electrons": "an error in a change of 1.63 eV, against a bar of 0.50 and 1.60 for predicting no change"}}, "known_limit": "Against 12 measured cases on GaN and SiC, ten of this method's conduction edges were within about 0.8 eV, as often high as low. MgO's was about 3 eV too low, and that of an oxide of Al and Ti 1.5 eV too high. So a change in the barrier for electrons between insulators was no better than predicting none.", "caveats": ["By our own rule, a cell is partly crystallised if its cations' strongest Bragg peak is over half a perfect crystal's. Glassy ones have 0.15 to 0.4 of it, and some lie between.", "The hybrid's gaps of these glasses can miss those of real films by about 2 eV either way. Silica's is 9.9 eV against a measured 8.9 (Afanas'ev and Stesmans, 2000), and MgO's barriers on GaN are 2.3 eV for holes and 0.1 for electrons, against a measured 1.2 and 2.8 (Supardan and colleagues, 2019)."], "quench_ps": 13.8, "partly_crystallised": false, "strongest_bragg_peak_of_the_cations": 0.252, "barriers_ev": {"electrons": -0.668, "holes": 1.635}, "r2scan_gap_at_one_k_point_ev": 1.348, "largest_force_left_ev_angstrom": 0.108, "structure_from_learned_potential": {"lattice_angstrom": [[9.228, 5.328, 0.0], [-9.228, 5.328, 0.0], [0.0, 0.0, 45.117]], "sites_fractional": [["Si", 0.9994, 0.5019, 0.6075], ["Si", 0.166, 0.8385, 0.6078], ["Si", 0.9984, 0.0004, 0.607], ["Si", 0.159, 0.3275, 0.6111], ["Si", 0.3291, 0.6712, 0.6075], ["Si", 0.334, 0.1744, 0.6089], ["Si", 0.4963, 0.505, 0.6078], ["Si", 0.6647, 0.8385, 0.6077], ["Si", 0.499, 0.0041, 0.6072], ["Si", 0.6652, 0.3368, 0.6079], ["Si", 0.8336, 0.6676, 0.6069], ["Si", 0.828, 0.1676, 0.6057], ["C", 0.1647, 0.6705, 0.5935], ["C", 0.3329, 0.0051, 0.5942], ["C", 0.165, 0.168, 0.5942], ["C", 0.3261, 0.5, 0.5949], ["C", 0.4976, 0.8355, 0.5934], ["C", 0.5003, 0.3396, 0.5937], ["C", 0.6661, 0.6706, 0.5946], ["C", 0.8317, 0.0013, 0.5932], ["C", 0.6631, 0.1697, 0.5927], ["C", 0.8324, 0.5012, 0.5934], ["C", 0.9985, 0.8343, 0.593], ["C", 0.9986, 0.3337, 0.5943], ["Si", 0.1664, 0.6674, 0.5517], ["Si", 0.3332, 0.0011, 0.5521], ["Si", 0.1666, 0.1674, 0.5522], ["Si", 0.3312, 0.4992, 0.5524], ["Si", 0.4995, 0.8336, 0.5516], ["Si", 0.5, 0.3344, 0.552], ["Si", 0.6665, 0.6672, 0.552], ["Si", 0.833, 0.9999, 0.5515], ["Si", 0.6657, 0.1673, 0.5513], ["Si", 0.833, 0.5, 0.5517], ["Si", 0.0, 0.8334, 0.5515], ["Si", 0.0005, 0.3334, 0.5521], ["C", 0.1667, 0.5, 0.5378], ["C", 0.3333, 0.8333, 0.5378], ["C", 0.1667, 1.0, 0.5378], ["C", 0.3333, 0.3333, 0.5378], ["C", 0.5, 0.6667, 0.5378], ["C", 0.5, 0.1667, 0.5378], ["C", 0.6667, 0.5, 0.5378], ["C", 0.8333, 0.8333, 0.5378], ["C", 0.6667, 1.0, 0.5378], ["C", 0.8333, 0.3333, 0.5378], ["C", 0.0, 0.6667, 0.5378], ["C", 0.0, 0.1667, 0.5378], ["Si", 0.1667, 0.5, 0.4958], ["Si", 0.3333, 0.8333, 0.4958], ["Si", 0.1667, 1.0, 0.4958], ["Si", 0.3333, 0.3333, 0.4958], ["Si", 0.5, 0.6667, 0.4958], ["Si", 0.5, 0.1667, 0.4958], ["Si", 0.6667, 0.5, 0.4958], ["Si", 0.8333, 0.8333, 0.4958], ["Si", 0.6667, 1.0, 0.4958], ["Si", 0.8333, 0.3333, 0.4958], ["Si", 0.0, 0.6667, 0.4958], ["Si", 0.0, 0.1667, 0.4958], ["C", 0.1667, 0.6667, 0.4818], ["C", 0.3333, 0.0, 0.4818], ["C", 0.1667, 0.1667, 0.4818], ["C", 0.3333, 0.5, 0.4818], ["C", 0.5, 0.8333, 0.4818], ["C", 0.5, 0.3333, 0.4818], ["C", 0.6667, 0.6667, 0.4818], ["C", 0.8333, 0.0, 0.4818], ["C", 0.6667, 0.1667, 0.4818], ["C", 0.8333, 0.5, 0.4818], ["C", 0.0, 0.8333, 0.4818], ["C", 0.0, 0.3333, 0.4818], ["Si", 0.1667, 0.6667, 0.44], ["Si", 0.3333, 0.0, 0.44], ["Si", 0.1667, 0.1667, 0.44], ["Si", 0.3333, 0.5, 0.44], ["Si", 0.5, 0.8333, 0.44], ["Si", 0.5, 0.3333, 0.44], ["Si", 0.6667, 0.6667, 0.44], ["Si", 0.8333, 0.0, 0.44], ["Si", 0.6667, 0.1667, 0.44], ["Si", 0.8333, 0.5, 0.44], ["Si", 0.0, 0.8333, 0.44], ["Si", 0.0, 0.3333, 0.44], ["C", 1.0, 0.5, 0.4261], ["C", 0.1667, 0.8333, 0.4261], ["C", 0.0, 0.0, 0.4261], ["C", 0.1667, 0.3333, 0.4261], ["C", 0.3333, 0.6667, 0.4261], ["C", 0.3333, 0.1667, 0.4261], ["C", 0.5, 0.5, 0.4261], ["C", 0.6667, 0.8333, 0.4261], ["C", 0.5, 1.0, 0.4261], ["C", 0.6667, 0.3333, 0.4261], ["C", 0.8333, 0.6667, 0.4261], ["C", 0.8333, 0.1667, 0.4261], ["Si", 1.0, 0.5, 0.3842], ["Si", 0.1667, 0.8333, 0.3842], ["Si", 0.0, 0.0, 0.3842], ["Si", 0.1667, 0.3333, 0.3842], ["Si", 0.3333, 0.6667, 0.3842], ["Si", 0.3333, 0.1667, 0.3842], ["Si", 0.5, 0.5, 0.3842], ["Si", 0.6667, 0.8333, 0.3842], ["Si", 0.5, 1.0, 0.3842], ["Si", 0.6667, 0.3333, 0.3842], ["Si", 0.8333, 0.6667, 0.3842], ["Si", 0.8333, 0.1667, 0.3842], ["C", 0.1667, 0.6667, 0.3702], ["C", 0.3333, 0.0, 0.3702], ["C", 0.1667, 0.1667, 0.3702], ["C", 0.3333, 0.5, 0.3702], ["C", 0.5, 0.8333, 0.3702], ["C", 0.5, 0.3333, 0.3702], ["C", 0.6667, 0.6667, 0.3702], ["C", 0.8333, 0.0, 0.3702], ["C", 0.6667, 0.1667, 0.3702], ["C", 0.8333, 0.5, 0.3702], ["C", 0.0, 0.8333, 0.3702], ["C", 0.0, 0.3333, 0.3702], ["H", 0.1667, 0.6667, 0.3465], ["H", 0.3333, 0.0, 0.3465], ["H", 0.1667, 0.1667, 0.3465], ["H", 0.3333, 0.5, 0.3465], ["H", 0.5, 0.8333, 0.3465], ["H", 0.5, 0.3333, 0.3465], ["H", 0.6667, 0.6667, 0.3465], ["H", 0.8333, 0.0, 0.3465], ["H", 0.6667, 0.1667, 0.3465], ["H", 0.8333, 0.5, 0.3465], ["H", 0.0, 0.8333, 0.3465], ["H", 0.0, 0.3333, 0.3465], ["Si", 0.9992, 0.499, 0.0007], ["Si", 0.172, 0.8326, 0.9987], ["Si", 0.0062, 0.0047, 0.9994], ["Si", 0.1673, 0.3348, 0.0005], ["Si", 0.3359, 0.6643, 0.9987], ["Si", 0.3352, 0.1657, 0.0012], ["Si", 0.5006, 0.5013, 0.0004], ["Si", 0.6728, 0.8388, 0.9991], ["Si", 0.5004, 0.9988, 0.9984], ["Si", 0.6685, 0.3368, 0.9996], ["Si", 0.8366, 0.6669, 0.0], ["Si", 0.8373, 0.168, 0.0006], ["C", 0.1685, 0.6657, 0.0132], ["C", 0.3356, 0.9984, 0.014], ["C", 0.1688, 0.1687, 0.0142], ["C", 0.3339, 0.4998, 0.0145], ["C", 0.5024, 0.8337, 0.0128], ["C", 0.5021, 0.3345, 0.0139], ["C", 0.6698, 0.6693, 0.0131], ["C", 0.8387, 0.0022, 0.0143], ["C", 0.6672, 0.167, 0.0124], ["C", 0.8344, 0.5007, 0.0148], ["C", 0.0049, 0.8358, 0.0124], ["C", 0.0014, 0.3347, 0.0147], ["Si", 0.1672, 0.6666, 0.0553], ["Si", 0.3337, 0.9992, 0.0556], ["Si", 0.1666, 0.1669, 0.0559], ["Si", 0.3333, 0.5001, 0.0559], ["Si", 0.5003, 0.8334, 0.0551], ["Si", 0.5005, 0.3337, 0.0557], ["Si", 0.6672, 0.6673, 0.0554], ["Si", 0.8344, 0.0003, 0.0558], ["Si", 0.6663, 0.1665, 0.0552], ["Si", 0.8334, 0.5, 0.0561], ["Si", 0.0011, 0.834, 0.0552], ["Si", 0.0003, 0.3337, 0.0561], ["C", 0.1667, 0.5, 0.0696], ["C", 0.3333, 0.8333, 0.0696], ["C", 0.1667, 1.0, 0.0696], ["C", 0.3333, 0.3333, 0.0696], ["C", 0.5, 0.6667, 0.0696], ["C", 0.5, 0.1667, 0.0696], ["C", 0.6667, 0.5, 0.0696], ["C", 0.8333, 0.8333, 0.0696], ["C", 0.6667, 1.0, 0.0696], ["C", 0.8333, 0.3333, 0.0696], ["C", 0.0, 0.6667, 0.0696], ["C", 0.0, 0.1667, 0.0696], ["Si", 0.1667, 0.5, 0.1116], ["Si", 0.3333, 0.8333, 0.1116], ["Si", 0.1667, 1.0, 0.1116], ["Si", 0.3333, 0.3333, 0.1116], ["Si", 0.5, 0.6667, 0.1116], ["Si", 0.5, 0.1667, 0.1116], ["Si", 0.6667, 0.5, 0.1116], ["Si", 0.8333, 0.8333, 0.1116], ["Si", 0.6667, 1.0, 0.1116], ["Si", 0.8333, 0.3333, 0.1116], ["Si", 0.0, 0.6667, 0.1116], ["Si", 0.0, 0.1667, 0.1116], ["C", 0.1667, 0.6667, 0.1256], ["C", 0.3333, 0.0, 0.1256], ["C", 0.1667, 0.1667, 0.1256], ["C", 0.3333, 0.5, 0.1256], ["C", 0.5, 0.8333, 0.1256], ["C", 0.5, 0.3333, 0.1256], ["C", 0.6667, 0.6667, 0.1256], ["C", 0.8333, 0.0, 0.1256], ["C", 0.6667, 0.1667, 0.1256], ["C", 0.8333, 0.5, 0.1256], ["C", 0.0, 0.8333, 0.1256], ["C", 0.0, 0.3333, 0.1256], ["Si", 0.1667, 0.6667, 0.1674], ["Si", 0.3333, 0.0, 0.1674], ["Si", 0.1667, 0.1667, 0.1674], ["Si", 0.3333, 0.5, 0.1674], ["Si", 0.5, 0.8333, 0.1674], ["Si", 0.5, 0.3333, 0.1674], ["Si", 0.6667, 0.6667, 0.1674], ["Si", 0.8333, 0.0, 0.1674], ["Si", 0.6667, 0.1667, 0.1674], ["Si", 0.8333, 0.5, 0.1674], ["Si", 0.0, 0.8333, 0.1674], ["Si", 0.0, 0.3333, 0.1674], ["C", 1.0, 0.5, 0.1813], ["C", 0.1667, 0.8333, 0.1813], ["C", 0.0, 0.0, 0.1813], ["C", 0.1667, 0.3333, 0.1813], ["C", 0.3333, 0.6667, 0.1813], ["C", 0.3333, 0.1667, 0.1813], ["C", 0.5, 0.5, 0.1813], ["C", 0.6667, 0.8333, 0.1813], ["C", 0.5, 1.0, 0.1813], ["C", 0.6667, 0.3333, 0.1813], ["C", 0.8333, 0.6667, 0.1813], ["C", 0.8333, 0.1667, 0.1813], ["Si", 1.0, 0.5, 0.2232], ["Si", 0.1667, 0.8333, 0.2232], ["Si", 0.0, 0.0, 0.2232], ["Si", 0.1667, 0.3333, 0.2232], ["Si", 0.3333, 0.6667, 0.2232], ["Si", 0.3333, 0.1667, 0.2232], ["Si", 0.5, 0.5, 0.2232], ["Si", 0.6667, 0.8333, 0.2232], ["Si", 0.5, 1.0, 0.2232], ["Si", 0.6667, 0.3333, 0.2232], ["Si", 0.8333, 0.6667, 0.2232], ["Si", 0.8333, 0.1667, 0.2232], ["C", 0.1667, 0.6667, 0.2372], ["C", 0.3333, 0.0, 0.2372], ["C", 0.1667, 0.1667, 0.2372], ["C", 0.3333, 0.5, 0.2372], ["C", 0.5, 0.8333, 0.2372], ["C", 0.5, 0.3333, 0.2372], ["C", 0.6667, 0.6667, 0.2372], ["C", 0.8333, 0.0, 0.2372], ["C", 0.6667, 0.1667, 0.2372], ["C", 0.8333, 0.5, 0.2372], ["C", 0.0, 0.8333, 0.2372], ["C", 0.0, 0.3333, 0.2372], ["H", 0.1667, 0.6667, 0.2609], ["H", 0.3333, 0.0, 0.2609], ["H", 0.1667, 0.1667, 0.2609], ["H", 0.3333, 0.5, 0.2609], ["H", 0.5, 0.8333, 0.2609], ["H", 0.5, 0.3333, 0.2609], ["H", 0.6667, 0.6667, 0.2609], ["H", 0.8333, 0.0, 0.2609], ["H", 0.6667, 0.1667, 0.2609], ["H", 0.8333, 0.5, 0.2609], ["H", 0.0, 0.8333, 0.2609], ["H", 0.0, 0.3333, 0.2609], ["O", 0.161, 0.3393, 0.9639], ["Ti", 0.8441, 0.7419, 0.8846], ["O", 0.5079, 0.3871, 0.6989], ["O", 0.8873, 0.8501, 0.8056], ["N", 0.1479, 0.3076, 0.6503], ["O", 0.3844, 0.8547, 0.7451], ["O", 0.368, 0.5929, 0.7679], ["O", 0.699, 0.867, 0.9635], ["O", 0.8251, 0.8598, 0.9112], ["O", 0.8566, 0.3635, 0.9156], ["O", 0.4987, 0.8549, 0.689], ["N", 0.7, 0.6921, 0.8563], ["Ti", 0.2763, 0.5876, 0.8877], ["Ti", 0.854, 0.9902, 0.939], ["Ti", 0.271, 0.4782, 0.8261], ["N", 0.6079, 0.7927, 0.7973], ["O", 0.3605, 0.7977, 0.9026], ["O", 0.1143, 0.0743, 0.8976], ["Mg", 0.8404, 0.2214, 0.7215], ["Ti", 0.3721, 0.0419, 0.8203], ["O", 0.0278, 0.8063, 0.7549], ["Ti", 0.0491, 0.1263, 0.6763], ["N", 0.3526, 0.2098, 0.646], ["Ti", 0.4987, 0.0201, 0.7243], ["O", 0.4873, 0.9877, 0.9617], ["O", 0.2443, 0.4251, 0.8627], ["Ti", 0.863, 0.4298, 0.8758], ["Ti", 0.3756, 0.2732, 0.7324], ["Mg", 0.3033, 0.2402, 0.8037], ["N", 0.8572, 0.6459, 0.7061], ["Ti", 0.9965, 0.8303, 0.6644], ["O", 0.8429, 0.0797, 0.7994], ["Ti", 0.0387, 0.8347, 0.7959], ["O", 0.3398, 0.6798, 0.8461], ["O", 0.3248, 0.3228, 0.921], ["O", 0.9353, 0.0162, 0.7521], ["O", 0.5374, 0.447, 0.754], ["O", 0.4686, 0.2081, 0.7995], ["O", 0.7033, 0.9662, 0.8522], ["Ti", 0.6574, 0.5762, 0.7181], ["O", 0.8749, 0.0973, 0.692], ["N", 0.1653, 0.8451, 0.6462], ["O", 0.188, 0.8272, 0.9622], ["O", 0.3315, 0.5302, 0.6894], ["Mg", 0.8352, 0.4869, 0.6657], ["O", 0.713, 0.4169, 0.8579], ["O", 0.0243, 0.9434, 0.6989], ["O", 0.4468, 0.4746, 0.8142], ["O", 0.156, 0.69, 0.6955], ["O", 0.0166, 0.839, 0.8643], ["Ti", 0.4813, 0.6795, 0.6724], ["Mg", 0.5772, 0.4793, 0.8481], ["O", 0.853, 0.1696, 0.9646], ["Ti", 0.226, 0.1443, 0.9316], ["O", 0.2369, 0.2357, 0.7602], ["O", 0.229, 0.2258, 0.7015], ["Ti", 0.9862, 0.3183, 0.9357], ["Ti", 0.1638, 0.6947, 0.8362], ["O", 0.364, 0.0019, 0.6946], ["O", 0.3254, 0.6851, 0.6445], ["O", 0.1079, 0.604, 0.755], ["Ti", 0.7349, 0.9299, 0.7677], ["Ti", 0.9858, 0.5844, 0.7221], ["O", 0.8031, 0.1492, 0.6415], ["Ti", 0.6883, 0.0209, 0.669], ["O", 0.1478, 0.5398, 0.8076], ["Ti", 0.9136, 0.8446, 0.7326], ["N", 0.7096, 0.7404, 0.7477], ["Ti", 0.7387, 0.8401, 0.8305], ["Mg", 0.5095, 0.1792, 0.6674], ["O", 0.8447, 0.6534, 0.964], ["Ti", 0.3385, 0.8894, 0.9353], ["Ti", 0.1977, 0.9991, 0.8753], ["O", 0.304, 0.0199, 0.9132], ["O", 0.3249, 0.1532, 0.9659], ["Ti", 0.7507, 0.143, 0.8296], ["O", 0.6509, 0.1426, 0.6948], ["O", 0.9396, 0.1603, 0.9156], ["O", 0.48, 0.1731, 0.7405], ["O", 0.6321, 0.6847, 0.6918], ["O", 0.6527, 0.8495, 0.6443], ["O", 0.0159, 0.019, 0.962], ["O", 0.9795, 0.4838, 0.9641], ["Ti", 0.5363, 0.6121, 0.778], ["O", 0.3377, 0.6529, 0.9627], ["O", 0.4294, 0.5964, 0.906], ["Ti", 0.0366, 0.1953, 0.7761], ["O", 0.6751, 0.0378, 0.7459], ["O", 0.8346, 0.4705, 0.7551], ["O", 0.2772, 0.8835, 0.854], ["O", 0.9906, 0.6446, 0.8106], ["O", 0.4852, 0.522, 0.6441], ["O", 0.0648, 0.5742, 0.8672], ["Ti", 0.8302, 0.4996, 0.9425], ["Ti", 0.2852, 0.7134, 0.7711], ["N", 0.9928, 0.9862, 0.6451], ["O", 0.3197, 0.1424, 0.849], ["O", 0.2737, 0.8319, 0.8002], ["O", 0.9812, 0.309, 0.7596], ["O", 0.1468, 0.2892, 0.8092], ["O", 0.8578, 0.2697, 0.857], ["O", 0.5483, 0.0587, 0.8332], ["O", 0.5039, 0.0092, 0.6438], ["O", 0.8397, 0.585, 0.9049], ["O", 0.6697, 0.3389, 0.6441], ["Mg", 0.6313, 0.3178, 0.7725], ["O", 0.7901, 0.3117, 0.8011], ["Ti", 0.3486, 0.3503, 0.6684], ["Ti", 0.3462, 0.4948, 0.9401], ["Ti", 0.3009, 0.8342, 0.673], ["O", 0.678, 0.3572, 0.9632], ["O", 0.9346, 0.4216, 0.701], ["O", 0.0004, 0.5015, 0.6434], ["Ti", 0.9495, 0.466, 0.7856], ["Mg", 0.4778, 0.8863, 0.8618], ["O", 0.1836, 0.015, 0.8027], ["Mg", 0.1375, 0.4945, 0.672], ["O", 0.1591, 0.4731, 0.9175], ["O", 0.846, 0.6659, 0.6438], ["O", 0.4885, 0.5035, 0.9646]]}, "structure_after_r2scan": {"lattice_angstrom": [[9.228, 5.328, 0.0], [-9.228, 5.328, 0.0], [0.0, 0.0, 45.117]], "sites_fractional": [["Si", 0.9995, 0.5005, 0.6075], ["Si", 0.1668, 0.8368, 0.6072], ["Si", 0.9986, 0.9996, 0.6066], ["Si", 0.1591, 0.3261, 0.6107], ["Si", 0.3296, 0.67, 0.6073], ["Si", 0.3344, 0.1726, 0.6084], ["Si", 0.4963, 0.5033, 0.6076], ["Si", 0.6648, 0.837, 0.6076], ["Si", 0.4997, 0.0025, 0.6071], ["Si", 0.6656, 0.3353, 0.6078], ["Si", 0.8333, 0.666, 0.6068], ["Si", 0.8281, 0.1665, 0.6056], ["C", 0.1649, 0.6687, 0.5934], ["C", 0.3337, 0.0039, 0.594], ["C", 0.1654, 0.1669, 0.594], ["C", 0.3266, 0.499, 0.595], ["C", 0.498, 0.8344, 0.5934], ["C", 0.5006, 0.3385, 0.5937], ["C", 0.666, 0.6692, 0.5947], ["C", 0.8317, 0.0005, 0.5932], ["C", 0.6635, 0.1687, 0.5927], ["C", 0.8326, 0.5001, 0.5935], ["C", 0.9985, 0.8332, 0.593], ["C", 0.9984, 0.3326, 0.5942], ["Si", 0.1664, 0.667, 0.5517], ["Si", 0.3335, 0.0009, 0.5519], ["Si", 0.1667, 0.1671, 0.552], ["Si", 0.3311, 0.499, 0.5524], ["Si", 0.4996, 0.8334, 0.5516], ["Si", 0.5002, 0.3343, 0.5519], ["Si", 0.6665, 0.667, 0.552], ["Si", 0.833, 0.9997, 0.5514], ["Si", 0.6658, 0.1671, 0.5513], ["Si", 0.833, 0.4997, 0.5517], ["Si", 1.0, 0.8332, 0.5514], ["Si", 0.0004, 0.3332, 0.552], ["C", 0.1667, 0.5, 0.5378], ["C", 0.3333, 0.8333, 0.5378], ["C", 0.1667, 1.0, 0.5378], ["C", 0.3333, 0.3333, 0.5378], ["C", 0.5, 0.6667, 0.5378], ["C", 0.5, 0.1667, 0.5378], ["C", 0.6667, 0.5, 0.5378], ["C", 0.8333, 0.8333, 0.5378], ["C", 0.6667, 1.0, 0.5378], ["C", 0.8333, 0.3333, 0.5378], ["C", 0.0, 0.6667, 0.5378], ["C", 0.0, 0.1667, 0.5378], ["Si", 0.1667, 0.5, 0.4958], ["Si", 0.3333, 0.8333, 0.4958], ["Si", 0.1667, 1.0, 0.4958], ["Si", 0.3333, 0.3333, 0.4958], ["Si", 0.5, 0.6667, 0.4958], ["Si", 0.5, 0.1667, 0.4958], ["Si", 0.6667, 0.5, 0.4958], ["Si", 0.8333, 0.8333, 0.4958], ["Si", 0.6667, 1.0, 0.4958], ["Si", 0.8333, 0.3333, 0.4958], ["Si", 0.0, 0.6667, 0.4958], ["Si", 0.0, 0.1667, 0.4958], ["C", 0.1667, 0.6667, 0.4818], ["C", 0.3333, 0.0, 0.4818], ["C", 0.1667, 0.1667, 0.4818], ["C", 0.3333, 0.5, 0.4818], ["C", 0.5, 0.8333, 0.4818], ["C", 0.5, 0.3333, 0.4818], ["C", 0.6667, 0.6667, 0.4818], ["C", 0.8333, 0.0, 0.4818], ["C", 0.6667, 0.1667, 0.4818], ["C", 0.8333, 0.5, 0.4818], ["C", 0.0, 0.8333, 0.4818], ["C", 0.0, 0.3333, 0.4818], ["Si", 0.1667, 0.6667, 0.44], ["Si", 0.3333, 0.0, 0.44], ["Si", 0.1667, 0.1667, 0.44], ["Si", 0.3333, 0.5, 0.44], ["Si", 0.5, 0.8333, 0.44], ["Si", 0.5, 0.3333, 0.44], ["Si", 0.6667, 0.6667, 0.44], ["Si", 0.8333, 0.0, 0.44], ["Si", 0.6667, 0.1667, 0.44], ["Si", 0.8333, 0.5, 0.44], ["Si", 0.0, 0.8333, 0.44], ["Si", 0.0, 0.3333, 0.44], ["C", 1.0, 0.5, 0.4261], ["C", 0.1667, 0.8333, 0.4261], ["C", 0.0, 0.0, 0.4261], ["C", 0.1667, 0.3333, 0.4261], ["C", 0.3333, 0.6667, 0.4261], ["C", 0.3333, 0.1667, 0.4261], ["C", 0.5, 0.5, 0.4261], ["C", 0.6667, 0.8333, 0.4261], ["C", 0.5, 1.0, 0.4261], ["C", 0.6667, 0.3333, 0.4261], ["C", 0.8333, 0.6667, 0.4261], ["C", 0.8333, 0.1667, 0.4261], ["Si", 1.0, 0.5, 0.3842], ["Si", 0.1667, 0.8333, 0.3842], ["Si", 0.0, 0.0, 0.3842], ["Si", 0.1667, 0.3333, 0.3842], ["Si", 0.3333, 0.6667, 0.3842], ["Si", 0.3333, 0.1667, 0.3842], ["Si", 0.5, 0.5, 0.3842], ["Si", 0.6667, 0.8333, 0.3842], ["Si", 0.5, 1.0, 0.3842], ["Si", 0.6667, 0.3333, 0.3842], ["Si", 0.8333, 0.6667, 0.3842], ["Si", 0.8333, 0.1667, 0.3842], ["C", 0.1667, 0.6667, 0.3702], ["C", 0.3333, 0.0, 0.3702], ["C", 0.1667, 0.1667, 0.3702], ["C", 0.3333, 0.5, 0.3702], ["C", 0.5, 0.8333, 0.3702], ["C", 0.5, 0.3333, 0.3702], ["C", 0.6667, 0.6667, 0.3702], ["C", 0.8333, 0.0, 0.3702], ["C", 0.6667, 0.1667, 0.3702], ["C", 0.8333, 0.5, 0.3702], ["C", 0.0, 0.8333, 0.3702], ["C", 0.0, 0.3333, 0.3702], ["H", 0.1667, 0.6667, 0.3465], ["H", 0.3333, 0.0, 0.3465], ["H", 0.1667, 0.1667, 0.3465], ["H", 0.3333, 0.5, 0.3465], ["H", 0.5, 0.8333, 0.3465], ["H", 0.5, 0.3333, 0.3465], ["H", 0.6667, 0.6667, 0.3465], ["H", 0.8333, 0.0, 0.3465], ["H", 0.6667, 0.1667, 0.3465], ["H", 0.8333, 0.5, 0.3465], ["H", 0.0, 0.8333, 0.3465], ["H", 0.0, 0.3333, 0.3465], ["Si", 0.9983, 0.4967, 0.0009], ["Si", 0.1705, 0.8299, 0.9989], ["Si", 0.0056, 0.002, 0.9996], ["Si", 0.1661, 0.3332, 0.001], ["Si", 0.3353, 0.6627, 0.9987], ["Si", 0.3346, 0.1634, 0.0013], ["Si", 0.4997, 0.4987, 0.0006], ["Si", 0.6722, 0.8368, 0.9992], ["Si", 0.4987, 0.9959, 0.9987], ["Si", 0.6671, 0.3342, 0.9998], ["Si", 0.8356, 0.6642, 0.9998], ["Si", 0.8362, 0.1655, 0.0007], ["C", 0.1678, 0.6636, 0.0131], ["C", 0.3345, 0.9963, 0.0141], ["C", 0.1685, 0.167, 0.0141], ["C", 0.3336, 0.4984, 0.0145], ["C", 0.502, 0.8317, 0.0127], ["C", 0.5011, 0.3324, 0.0139], ["C", 0.6691, 0.6672, 0.0128], ["C", 0.8381, 0.0003, 0.0142], ["C", 0.6663, 0.1647, 0.0122], ["C", 0.8336, 0.4986, 0.0148], ["C", 0.0036, 0.8333, 0.0123], ["C", 0.0001, 0.3324, 0.0147], ["Si", 0.167, 0.6661, 0.0554], ["Si", 0.3335, 0.9987, 0.0557], ["Si", 0.1665, 0.1666, 0.0559], ["Si", 0.3331, 0.4999, 0.0559], ["Si", 0.5002, 0.8329, 0.0551], ["Si", 0.5003, 0.3332, 0.0558], ["Si", 0.6671, 0.6669, 0.0553], ["Si", 0.8344, 1.0, 0.0558], ["Si", 0.6661, 0.166, 0.0552], ["Si", 0.8331, 0.4996, 0.0561], ["Si", 0.0008, 0.8335, 0.0552], ["Si", 1.0, 0.3333, 0.0562], ["C", 0.1667, 0.5, 0.0696], ["C", 0.3333, 0.8333, 0.0696], ["C", 0.1667, 1.0, 0.0696], ["C", 0.3333, 0.3333, 0.0696], ["C", 0.5, 0.6667, 0.0696], ["C", 0.5, 0.1667, 0.0696], ["C", 0.6667, 0.5, 0.0696], ["C", 0.8333, 0.8333, 0.0696], ["C", 0.6667, 1.0, 0.0696], ["C", 0.8333, 0.3333, 0.0696], ["C", 0.0, 0.6667, 0.0696], ["C", 0.0, 0.1667, 0.0696], ["Si", 0.1667, 0.5, 0.1116], ["Si", 0.3333, 0.8333, 0.1116], ["Si", 0.1667, 1.0, 0.1116], ["Si", 0.3333, 0.3333, 0.1116], ["Si", 0.5, 0.6667, 0.1116], ["Si", 0.5, 0.1667, 0.1116], ["Si", 0.6667, 0.5, 0.1116], ["Si", 0.8333, 0.8333, 0.1116], ["Si", 0.6667, 1.0, 0.1116], ["Si", 0.8333, 0.3333, 0.1116], ["Si", 0.0, 0.6667, 0.1116], ["Si", 0.0, 0.1667, 0.1116], ["C", 0.1667, 0.6667, 0.1256], ["C", 0.3333, 0.0, 0.1256], ["C", 0.1667, 0.1667, 0.1256], ["C", 0.3333, 0.5, 0.1256], ["C", 0.5, 0.8333, 0.1256], ["C", 0.5, 0.3333, 0.1256], ["C", 0.6667, 0.6667, 0.1256], ["C", 0.8333, 0.0, 0.1256], ["C", 0.6667, 0.1667, 0.1256], ["C", 0.8333, 0.5, 0.1256], ["C", 0.0, 0.8333, 0.1256], ["C", 0.0, 0.3333, 0.1256], ["Si", 0.1667, 0.6667, 0.1674], ["Si", 0.3333, 0.0, 0.1674], ["Si", 0.1667, 0.1667, 0.1674], ["Si", 0.3333, 0.5, 0.1674], ["Si", 0.5, 0.8333, 0.1674], ["Si", 0.5, 0.3333, 0.1674], ["Si", 0.6667, 0.6667, 0.1674], ["Si", 0.8333, 0.0, 0.1674], ["Si", 0.6667, 0.1667, 0.1674], ["Si", 0.8333, 0.5, 0.1674], ["Si", 0.0, 0.8333, 0.1674], ["Si", 0.0, 0.3333, 0.1674], ["C", 1.0, 0.5, 0.1813], ["C", 0.1667, 0.8333, 0.1813], ["C", 0.0, 0.0, 0.1813], ["C", 0.1667, 0.3333, 0.1813], ["C", 0.3333, 0.6667, 0.1813], ["C", 0.3333, 0.1667, 0.1813], ["C", 0.5, 0.5, 0.1813], ["C", 0.6667, 0.8333, 0.1813], ["C", 0.5, 1.0, 0.1813], ["C", 0.6667, 0.3333, 0.1813], ["C", 0.8333, 0.6667, 0.1813], ["C", 0.8333, 0.1667, 0.1813], ["Si", 1.0, 0.5, 0.2232], ["Si", 0.1667, 0.8333, 0.2232], ["Si", 0.0, 0.0, 0.2232], ["Si", 0.1667, 0.3333, 0.2232], ["Si", 0.3333, 0.6667, 0.2232], ["Si", 0.3333, 0.1667, 0.2232], ["Si", 0.5, 0.5, 0.2232], ["Si", 0.6667, 0.8333, 0.2232], ["Si", 0.5, 1.0, 0.2232], ["Si", 0.6667, 0.3333, 0.2232], ["Si", 0.8333, 0.6667, 0.2232], ["Si", 0.8333, 0.1667, 0.2232], ["C", 0.1667, 0.6667, 0.2372], ["C", 0.3333, 0.0, 0.2372], ["C", 0.1667, 0.1667, 0.2372], ["C", 0.3333, 0.5, 0.2372], ["C", 0.5, 0.8333, 0.2372], ["C", 0.5, 0.3333, 0.2372], ["C", 0.6667, 0.6667, 0.2372], ["C", 0.8333, 0.0, 0.2372], ["C", 0.6667, 0.1667, 0.2372], ["C", 0.8333, 0.5, 0.2372], ["C", 0.0, 0.8333, 0.2372], ["C", 0.0, 0.3333, 0.2372], ["H", 0.1667, 0.6667, 0.2609], ["H", 0.3333, 0.0, 0.2609], ["H", 0.1667, 0.1667, 0.2609], ["H", 0.3333, 0.5, 0.2609], ["H", 0.5, 0.8333, 0.2609], ["H", 0.5, 0.3333, 0.2609], ["H", 0.6667, 0.6667, 0.2609], ["H", 0.8333, 0.0, 0.2609], ["H", 0.6667, 0.1667, 0.2609], ["H", 0.8333, 0.5, 0.2609], ["H", 0.0, 0.8333, 0.2609], ["H", 0.0, 0.3333, 0.2609], ["O", 0.1583, 0.3398, 0.9645], ["Ti", 0.8416, 0.7313, 0.8854], ["O", 0.502, 0.3742, 0.6989], ["O", 0.8881, 0.8358, 0.8051], ["N", 0.1471, 0.3032, 0.6501], ["O", 0.3832, 0.8396, 0.7442], ["O", 0.37, 0.5775, 0.7659], ["O", 0.6994, 0.8632, 0.9634], ["O", 0.8236, 0.8528, 0.9111], ["O", 0.8563, 0.3558, 0.9158], ["O", 0.4999, 0.8505, 0.6892], ["N", 0.6998, 0.6794, 0.8559], ["Ti", 0.2792, 0.5777, 0.8881], ["Ti", 0.8542, 0.9843, 0.9391], ["Ti", 0.2682, 0.4581, 0.8269], ["N", 0.6066, 0.7773, 0.7974], ["O", 0.359, 0.7845, 0.9023], ["O", 0.1126, 0.0589, 0.8975], ["Mg", 0.8392, 0.2124, 0.7216], ["Ti", 0.371, 0.0242, 0.8201], ["O", 0.0247, 0.7875, 0.7534], ["Ti", 0.0495, 0.126, 0.676], ["N", 0.3509, 0.2033, 0.646], ["Ti", 0.4967, 0.0052, 0.723], ["O", 0.4834, 0.98, 0.9618], ["O", 0.2396, 0.4077, 0.8634], ["Ti", 0.8609, 0.4161, 0.8758], ["Ti", 0.3748, 0.2585, 0.7325], ["Mg", 0.3015, 0.2207, 0.8035], ["N", 0.8495, 0.6295, 0.7065], ["Ti", 0.9977, 0.8299, 0.6633], ["O", 0.8422, 0.0642, 0.7994], ["Ti", 0.0362, 0.8164, 0.7945], ["O", 0.3389, 0.6627, 0.8464], ["O", 0.3131, 0.309, 0.9221], ["O", 0.9323, 0.9988, 0.7521], ["O", 0.5373, 0.4324, 0.754], ["O", 0.4688, 0.1921, 0.7995], ["O", 0.7027, 0.952, 0.8519], ["Ti", 0.6524, 0.5629, 0.7178], ["O", 0.8725, 0.0887, 0.692], ["N", 0.1666, 0.842, 0.6458], ["O", 0.1841, 0.8215, 0.9623], ["O", 0.3294, 0.5266, 0.6894], ["Mg", 0.8358, 0.4837, 0.6654], ["O", 0.7108, 0.4014, 0.8575], ["O", 0.0182, 0.9307, 0.6984], ["O", 0.4446, 0.4582, 0.8144], ["O", 0.1539, 0.6854, 0.6954], ["O", 0.013, 0.8252, 0.8652], ["Ti", 0.4804, 0.6737, 0.6725], ["Mg", 0.5771, 0.4655, 0.8479], ["O", 0.8523, 0.1651, 0.9645], ["Ti", 0.2242, 0.129, 0.9319], ["O", 0.235, 0.2174, 0.7602], ["O", 0.2246, 0.2165, 0.7011], ["Ti", 0.9864, 0.3129, 0.9363], ["Ti", 0.1652, 0.6785, 0.8356], ["O", 0.3624, 0.9942, 0.6944], ["O", 0.3269, 0.6838, 0.6444], ["O", 0.1083, 0.5892, 0.7547], ["Ti", 0.7331, 0.9149, 0.7673], ["Ti", 0.985, 0.5741, 0.7225], ["O", 0.8059, 0.1485, 0.6416], ["Ti", 0.6892, 0.0177, 0.6683], ["O", 0.1487, 0.5214, 0.8072], ["Ti", 0.9099, 0.8286, 0.7317], ["N", 0.7059, 0.7255, 0.7478], ["Ti", 0.7398, 0.8272, 0.8301], ["Mg", 0.5097, 0.1741, 0.6675], ["O", 0.8443, 0.6493, 0.9637], ["Ti", 0.3356, 0.8727, 0.9365], ["Ti", 0.196, 0.9831, 0.8758], ["O", 0.3021, 0.0043, 0.9133], ["O", 0.3262, 0.1478, 0.9659], ["Ti", 0.7506, 0.1292, 0.8301], ["O", 0.6513, 0.137, 0.695], ["O", 0.9444, 0.1554, 0.9161], ["O", 0.4798, 0.1607, 0.7402], ["O", 0.6295, 0.674, 0.6918], ["O", 0.6538, 0.8463, 0.6443], ["O", 0.0166, 0.014, 0.9619], ["O", 0.9778, 0.4792, 0.9641], ["Ti", 0.5356, 0.5967, 0.7779], ["O", 0.3365, 0.6516, 0.9624], ["O", 0.4297, 0.5828, 0.9063], ["Ti", 0.0336, 0.1765, 0.7765], ["O", 0.6749, 0.0247, 0.7459], ["O", 0.835, 0.4512, 0.755], ["O", 0.2734, 0.8661, 0.8533], ["O", 0.9946, 0.6316, 0.8094], ["O", 0.4815, 0.5153, 0.6441], ["O", 0.0588, 0.5605, 0.8662], ["Ti", 0.8274, 0.493, 0.943], ["Ti", 0.2881, 0.698, 0.7701], ["N", 0.996, 0.986, 0.6448], ["O", 0.3151, 0.124, 0.8483], ["O", 0.2832, 0.8145, 0.8001], ["O", 0.9825, 0.2939, 0.7601], ["O", 0.1447, 0.2684, 0.8095], ["O", 0.858, 0.2553, 0.8575], ["O", 0.5481, 0.045, 0.8338], ["O", 0.5054, 0.0062, 0.6438], ["O", 0.8352, 0.5733, 0.9046], ["O", 0.6691, 0.3358, 0.6441], ["Mg", 0.631, 0.3003, 0.7724], ["O", 0.7914, 0.2955, 0.8011], ["Ti", 0.3477, 0.3425, 0.6682], ["Ti", 0.3424, 0.4859, 0.941], ["Ti", 0.2969, 0.8259, 0.6722], ["O", 0.6752, 0.3516, 0.9632], ["O", 0.939, 0.4134, 0.7012], ["O", 0.001, 0.4995, 0.6434], ["Ti", 0.9522, 0.448, 0.7852], ["Mg", 0.4762, 0.8711, 0.8618], ["O", 0.1852, 0.9942, 0.8011], ["Mg", 0.1332, 0.4863, 0.6724], ["O", 0.158, 0.4692, 0.9177], ["O", 0.8469, 0.6645, 0.6437], ["O", 0.4862, 0.4975, 0.9646]]}, "definitions": "The barrier for holes is the channel's valence edge less the insulator's, and that for electrons is the insulator's conduction edge less the channel's. By our own rule, the glass's valence edge passes over one filled level for every 20 anions, which in oxides usually puts it 0.2 to 0.7 eV under the highest, and with nitrogen can put it further. Its conduction edge passes over up to as many empty levels that are spread over fewer than ten atoms.", "run_times": ["r²SCAN and HSE06 on the channel's crystal (8 atoms): 8 s on 16 vCPUs (Intel Xeon).", "melt, quench and vibrations of the glass with PET-MAD, 6 runs (109 atoms): 1,900 to 3,151 s each on 4 vCPUs (AMD EPYC).", "r²SCAN relaxation of the glass in the DFT code, 6 runs (109 atoms): 133 to 521 s each on 16 vCPUs (AMD EPYC, Intel Xeon).", "levels of the glass in the DFT code, once with HSE06 and twice with dielectric-dependent PBE0, 6 runs (109 atoms): 459 to 839 s each on 16 vCPUs (AMD EPYC, Intel Xeon).", "melt and quench of the insulator on the channel with PET-MAD, 10 runs (288 atoms): 642 to 1,975 s each on 16 vCPUs (AMD EPYC, Intel Xeon).", "r²SCAN relaxation of the stack in the DFT code, 10 runs (384 atoms): 192 to 685 s each on 16 vCPUs (AMD EPYC, Intel Xeon)."]}